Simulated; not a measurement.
{"formula": "YAgSeS", "space_group": "R-3m", "property": "Bader charges", "method": {"name": "r²SCAN, with Bader's analysis of the density", "program": "our DFT code", "known_error": "In our tests on over 100 crystals, our DFT code's and VASP's mean charges of an element differed by 0.01 e in the median, and by about 0.3 e at most, in perchlorates, where our DFT code's match a calculation with all the electrons."}, "notes": ["A Bader charge is not an oxidation state: in a salt it's usually smaller, and in an alloy it also counts how the atoms share the space.", "Our own script averages the atoms' charges, and gives any maximum of the density on a bond between two like atoms of a non-metal or metalloid to those atoms.", "The remaining notes are on the crystal's structure and ground state.", "r²SCAN puts Cu's and Ag's filled d levels too high, so such a compound's gap is typically 0.6 to 1.1 eV too narrow, and can close."], "structure": {"cell": {"a": 4.402, "c": 33.38}, "sites": [["Ag", "6c", 0, 0, 0.1903], ["Y", "6c", 0, 0, 0.3881], ["Se", "6c", 0, 0, 0.1086], ["S", "6c", 0, 0, 0.3029]], "relaxed_in": "r²SCAN", "starting_structure": "a calculated one from the Alexandria database"}, "values": {"mean_charges_e": {"Ag": 0.32, "Y": 2.02, "Se": -1.02, "S": -1.32}, "mean_basin_volumes_Å3": {"Ag": 21.0, "Y": 15.1, "Se": 29.3, "S": 28.0}}, "ground_state": {"method": "r²SCAN", "program": "our DFT code", "energy_above_hull_meV_per_atom": 58, "magnetic_order": "none"}, "run_times": {"this_property": ["Our DFT code, r²SCAN single point with Bader charges (8 atoms, 338 k-points): 19 s on 4 vCPUs (Intel Xeon)."]}}